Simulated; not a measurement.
{"formula": "BaLa2Sc2O7", "space_group": "P4_2/mnm", "property": "point defect", "of": {"defect": "K on Ba's site"}, "method": {"name": "r²SCAN supercell at one k-point, searched from several starting structures in PBEsol, relaxed in VASP, given its energies by single points in our DFT code, corrected for its size, and set against HSE06's band edges", "program": "VASP 6.6.1 for the supercells' structures, with our DFT code for their energies, our DFT code for the band edges and the permittivity, and pydefect 0.10.1 for the correction", "known_error": "Twenty-four acceptors' levels were 0.26 eV from measured ones on average, and mostly too deep, and localised holes were up to 0.8 eV too deep; formation energies were 0.5 eV off for Schottky and Frenkel pairs, nearly all in halides, and a like calculation of neutral oxygen vacancies was 0.8 eV off. All those tests but the oxygen vacancies' had VASP's energies for the supercells, and not our DFT code's. The cells weren't relaxed again in our DFT code, which would usually change the energies only slightly. A capture's relaxation and emission peak are more sensitive to that."}, "notes": ["Charges from +1 to −1 were calculated, in a supercell of 192 atoms whose images lie 11.6 Å apart. There, at one mean-value k-point, away from Γ, VASP relaxed nine defect structures with PBEsol, and then, with r²SCAN, the best at each charge that the defect held. A relaxation stops, often at its first step in the second functional, once it is predicted to gain under 4 meV more in the first or 8 meV in the second, and that gain is counted. One that runs out of steps may have up to 50 meV left. The size correction (after Kumagai and Oba) uses a static permittivity of 25.", "This K has no valence electron left to give once the defect's charge is −1, so at +1 the further holes are on the host's atoms. Only the nearest neighbours are listed, so longer bonds may be left out. HSE06 often makes so wide a gap too narrow, by a few tenths of an eV or, in the widest, by over 2 eV, so levels may lie further from one edge or both than is given, and one just inside the true gap may be missed. The edges' error also passes into the formation energies of charged states, and of those with a shallow or localised carrier.", "The remaining notes are on the crystal's structure and ground state.", "The gap in r²SCAN is typically 20 to 30% too narrow, by our tests."], "caution": "Some of these results are doubtful; see the notes after them.", "values": {"host_band_gap_eV": 5.33, "stable_charges": null, "transition_levels": [{"charges": "+1/0", "above_valence_band_eV": null, "below_conduction_band_eV": null}, {"charges": "0/-1", "above_valence_band_eV": null, "below_conduction_band_eV": null}], "formation_energy_with_fermi_level_at_valence_band_top_eV": {"+1": null, "0": 1.29, "-1": 2.03}, "formation_energy_with_fermi_level_in_mid_gap_eV": -0.63, "growth_for_these_energies": {"favours_the_defect": "most", "chemical_potentials_from_elements_at_0_K_eV": {"K": -1.65, "Ba": -4.86}, "in_equilibrium_with": ["O₂ gas at 1000 K and 1 bar", "solid LaScO₃ from the Materials Project", "solid KLaO₂ from the Materials Project", "solid KScO₂ from the Materials Project"]}, "unpaired_electrons": {"+1": null, "0": 1, "-1": 0}, "capture_of_a_carrier": {"charge_before": 0, "captures": "electron", "zero_phonon_line_eV": 4.59, "relaxation_energy_eV": 1.15, "mean_phonon_energy_meV": 52, "huang_rhys_factor": 22.3, "classical_barrier_to_nonradiative_capture_eV": 2.58, "emission_peak_if_radiative_eV": 3.44, "emission_width_at_300_K_eV": 0.66}}, "structure": {"cell": {"a": 5.824, "c": 20.663}, "sites": [["Ba", "4f", 0.2418, 0.2418, 0], ["La", "8j", 0.23, 0.23, 0.1836], ["Sc", "8j", 0.2443, 0.2443, 0.4007], ["O", "4e", 0, 0, 0.0942], ["O", "4e", 0, 0, 0.376], ["O", "4g", 0.2813, 0.7187, 0], ["O", "8h", 0, 0.5, 0.11], ["O", "8j", 0.305, 0.305, 0.2921]], "relaxed_in": "r²SCAN", "starting_structure": "a calculated one from the Materials Project"}, "ground_state": {"method": "r²SCAN", "program": "our DFT code", "energy_above_hull_meV_per_atom": 0, "magnetic_order": "none"}, "notes_on_the_results": {"notes": ["Aligned by the mean electrostatic potential, HSE06's valence-band top lies 0.69 eV below r²SCAN's, and its conduction-band bottom 0.38 eV above r²SCAN's, whose gap is 4.26 eV with the supercell's settings. Unless it is said below, a deep level stays put while those edges move, so its depth changes by that edge's shift.", "The formation energies and levels are from single points in our DFT code with r²SCAN, at the same k-point, on the structures that VASP relaxed: the perfect cell's and the defect's at charges of +1, 0 and −1, and also as the trapped hole distorts it. The elements' energies are our DFT code's too, as the chemical potentials are. The structures, the spins, the orbitals that decide which states count and the relaxation that follows a capture are VASP's. So are r²SCAN's own gap and band edges above, and the energy by which the perfect crystal traps a carrier, which therefore compares only roughly with the energies here.", "The level (+1/0) isn't settled, since if the localised hole comes out too deep, it comes out too near the valence band. At the level (0/−1) the hole is localised on a single O (one with 3 Ba, 1 K and 2 Sc neighbours). Its energy is taken from the orbital that it empties, in the distorted cell with that orbital filled, since r²SCAN would spread it out, and moves with the valence-band top from r²SCAN to HSE06.", "At a charge of −1, it has 12 O at 2.85 to 3.36 Å, where Ba had 12 O at 2.78 to 3.33 Å. At a charge of +1, it has 11 O at 2.61 to 3.37 Å, where Ba had 12 O at 2.78 to 3.33 Å (of which 1 O is now 3.46 Å away), and 2 O atoms have moved 0.7 to 0.8 Å off their sites, and two O have formed a bond of 1.53 Å. At a charge of 0 the defect has the localised hole. 75% of its orbital is on one O. The O's 2 bonds to Sc, of 2.05 Å, lengthen by 0.19 Å, its 3 bonds to Ba, of 2.77 to 3.03 Å, change by between −0.03 and +0.13 Å, and its bond to K, of 2.87 Å, hardly changes.", "At a charge of 0 the defect can capture an electron from the conduction-band bottom, which frees 4.59 eV. The atoms then move, by 2.8 amu^½ Å in mass-weighted distance, and give 1.15 eV to phonons, so the emission peaks at 3.44 eV. Of that relaxation, 0.22 eV is the correction for the cell's size, mostly for the ions' polarisation beyond it. The motion and its forces are only those within the cell. By the forces that set off that motion, the phonons' mean energy is 52 meV, and so the Huang–Rhys factor is 22. That makes the band 0.57 eV wide at half its height in the cold, and 0.66 eV at 300 K. The two states' parabolas cross 2.6 eV up, which is the classical barrier to capture without light. Any error in HSE06's gap passes into these energies. Stiff modes rule the phonons' mean energy, so the Huang–Rhys factor is a lower bound. In our tests in GaN, this method's emission peaks were 0.15 to 0.9 eV too low.", "Much of the conduction-band bottom lies on La, whose 4f levels r²SCAN misplaces, so the defect's levels are less sure than usual. Not every starting structure settled in the search for a distortion that traps a hole at a charge of −1, so a lower state at a charge of 0 may have been missed.", "By this method a hole also traps itself in the perfect crystal, by 0.51 eV, so no more than the rest of its depth binds it to the defect.", "O₂ is taken as no richer than at 1000 K and 1 bar, and all else is at 0 K. With the Fermi level less than 3.30 eV below the conduction-band bottom its energy is below zero, so it would form until it had pushed the Fermi level back.", "With two or more holes, this defect may have a lower structure than the search found, since two O atoms can then bond, and not every pair was tried. So the values that this is likeliest to change aren't given, and the others are for the structures that were found."]}, "run_times": {"this_property": ["Our DFT code, r²SCAN single point (48 atoms, 16 k-points): 43 s on 4 vCPUs (Intel Xeon).", "Our DFT code, r²SCAN single point, 5 runs (192 atoms, 1 k-point): from 85 s to 16 min (spin-polarised) on 16 vCPUs (Intel Xeon), summing to 28 min.", "Our DFT code, HSE06 single point with band energies (48 atoms, 16 k-points, bands at 2 k-points): 7.2 min on 32 vCPUs (Intel Xeon).", "Our DFT code, r²SCAN single point with band energies (48 atoms, 36 k-points, bands at 4 k-points): 24 s on 16 vCPUs (Intel Xeon).", "Our DFT code, r²SCAN single point with band energies (48 atoms, 36 k-points, bands at 14 k-points): 6.3 min on 4 vCPUs (Intel Xeon).", "Our DFT code, r²SCAN DFPT Γ-point phonons, permittivity and Born charges with their ground state (48 atoms, 16 k-points, 16-point k-mesh for the field's response in a reduced basis): 25 min on 16 vCPUs (AMD EPYC).", "pydefect, finite-size charge corrections, 19 runs: 3 to 22 s each on 4 vCPUs, summing to 2.0 min.", "Its runs, timed or not, include those on the perfect crystal, and any on an element, but not those behind its hull of competing phases."]}}